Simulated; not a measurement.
{"formula": "NaAuBr4", "space_group": "P2_1/c", "property": "Mössbauer parameters", "of": {"nucleus": "197Au"}, "method": {"name": "r²SCAN+rVV10", "program": "dft", "known_error": "Those of linear gold(I) were 11 to 38% too small, and those of square-planar gold(III) up to 1.9 mm/s off, most of all where the measured one is near zero."}, "notes": ["Spin–orbit coupling is left out, which can move the gradients at and beside Au. In our tests it moved some heavy elements' by next to nothing, and Bi's in Bi₂Se₃ by over half.", "Where the asymmetry is near 1, the signs and Vzz's axis say little.", "The remaining notes are on the crystal's structure and ground state.", "In our tests on compounds of Rh, Ir, Pd, Pt or Au with oxygen or a halogen, the gap in r²SCAN+rVV10 was typically 30 to 50% narrower than HSE06's, which may itself be too wide."], "caution": "The crystal's structure or ground state is in some doubt; see the notes after the results.", "structure": {"cell": {"a": 6.91, "b": 4.222, "c": 13.352, "beta": 117.81}, "sites": [["Na", "2a", 0, 0, 0], ["Au", "2d", 0.5, 0, 0.5], ["Br", "4e", 0.2001, 0.1846, 0.8552], ["Br", "4e", 0.3201, 0.4967, 0.1209]], "relaxed_in": "r²SCAN+rVV10", "starting_structure": "a calculated one from the Open Quantum Materials Database"}, "values": {"sites": {"Au": {"isomer_shift_mm_per_s": null, "quadrupole_splitting_mm_per_s": -0.09, "Vzz_1e21_V_per_m2": -0.75, "asymmetry": 0.85, "Vzz_axis": "at 22° to its shortest bond (to Br)"}}}, "ground_state": {"method": "r²SCAN+rVV10", "program": "dft", "energy_above_hull_meV_per_atom": 0, "magnetic_order": "none"}, "notes_on_the_results": {"notes": ["The parameters are for atoms at rest. Velocities are for the γ ray of 77.3 keV. The splitting has the sign of eQVzz, for the ground level's tabulated quadrupole moment Q of +547 mb (Stone, IAEA, INDC(NDS)-0833, 2021).", "At Au the isomer shift comes out as +0.36 mm/s.", "By Löwdin's projections in the DFT code, Au's d orbitals hold 9.37 electrons, and dxy + dx²−y² − (dxz + dyz)/2 − dz² is +0.17, with z along the axis of Vzz. These counts move charge from anions to cations, so they compare only between sites with like neighbours, and to about 0.03 electron. A positive imbalance makes Vzz more positive, but uneven p orbitals, which aren't counted, often outweigh it.", "The isomer shift is against a source in Pt, from the density at the nucleus by a straight line that is fitted to the measured shifts of 12 sites. It misses those by nearly a fifth of their range, so the shift isn't given as a value.", "The remaining notes are on the crystal's structure and ground state.", "Learned potentials relaxed some other structures of this formula and put them higher, and DFT didn't calculate them, so one may still be lower."]}, "run_times": {"this_property": ["r²SCAN+rVV10 single point with electric field gradients (12 atoms, 126 k-points): 39 s on 4 vCPUs (Intel Xeon).", "r²SCAN+rVV10 single point (12 atoms, 126 k-points): 10 s on 16 vCPUs (AMD EPYC).", "Together these used 5.3 vCPU-minutes."]}}